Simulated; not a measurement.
{"formula": "CaSO4·2H2O", "space_group": "C2/c", "property": "dielectric response", "method": {"name": "r²SCAN perturbation theory for the field, and r²SCAN+rVV10 finite displacements for the vibrations, at 0 K", "program": "dft", "known_error": "In our tests against measurements, in r²SCAN, electronic permittivities of main-group and closed-shell compounds were typically 4% too high (65 crystals), but no tested crystal was molecular or hydrogen-bonded."}, "notes": ["Harmonic stretches of bonds to H lie several per cent above the real ones.", "The indices and the reflectance, at normal incidence, hold well below the gap and above the vibrations, and the polarisability is by Clausius and Mossotti's relation. A single permittivity is a mean over directions, and the single index and the reflectance follow from the mean electronic permittivity. The principal indices are listed lowest first, and the birefringence is their spread.", "Tensors have x along a and y in the plane of a and b, and a Born tensor is that of the atom at its site's listed position, with a row for each direction of the field. An element's sites are numbered in the structure's order.", "The listed frequencies are harmonic, at Γ and transverse, with each degenerate set given once, and a negative one is imaginary. Stability away from Γ wasn't calculated.", "The remaining notes are on the crystal's structure and ground state.", "The gap in r²SCAN+rVV10 is typically 20 to 30% too narrow, by our tests."], "values": {"static_permittivity": null, "electronic_permittivity": 2.41, "ionic_permittivity": null, "refractive_index": 1.55, "principal_refractive_indices": [1.544, 1.557, 1.559], "birefringence": 0.015, "reflectance_below_the_gap": 0.047, "electronic_polarisability_Å3_per_formula_unit": 9.14, "static_permittivity_tensor": null, "electronic_permittivity_tensor": [[2.42, 0, -0.02], [0, 2.42, 0], [-0.02, 0, 2.39]], "born_charges_e": [{"site": "Ca", "mean": 2.44, "tensor": [[2.4, 0, -0.1], [0, 2.27, 0], [-0.24, 0, 2.64]]}, {"site": "H1", "mean": 0.54, "tensor": [[0.79, -0.18, 0.05], [-0.22, 0.41, -0.05], [0.14, -0.08, 0.43]]}, {"site": "H2", "mean": 0.59, "tensor": [[0.38, 0.21, -0.02], [0.18, 1.01, 0.12], [-0.01, 0.19, 0.38]]}, {"site": "S", "mean": 3.52, "tensor": [[3.54, 0, -0.06], [0, 3.35, 0], [-0.22, 0, 3.69]]}, {"site": "O1", "mean": -1.56, "tensor": [[-1.85, -0.73, 0.35], [-0.73, -1.46, 0.15], [0.38, 0.15, -1.38]]}, {"site": "O2", "mean": -1.49, "tensor": [[-1.28, 0.39, -0.23], [0.38, -1.55, 0.53], [-0.2, 0.52, -1.65]]}, {"site": "O3", "mean": -1.06, "tensor": [[-1.01, -0.05, -0.07], [-0.08, -1.22, 0.04], [-0.08, -0.04, -0.94]]}], "infrared_active_frequencies_cm-1": [-92, 118, 123, 151, 169, 183, 195, 206, 214, 233, 259, 357, 364, 430, 501, 501, 574, 588, 591, 648, 651, 728, 762, 991, 1090, 1111, 1117, 1548, 1569, 3526, 3544, 3669, 3679], "permittivity_that_each_adds": null, "other_optical_frequencies_cm-1": [-70, 85, 105, 107, 133, 139, 149, 156, 158, 173, 188, 222, 263, 286, 335, 390, 409, 459, 487, 581, 593, 607, 616, 628, 662, 677, 996, 1100, 1134, 1136, 1677, 1703, 3549, 3555, 3635, 3636], "highest_polar_longitudinal_frequency_cm-1": 3715}, "measured": ["Measured: refractive index 1.52 (gypsum, at 589 nm).", "Measured: refractive index 1.52 (gypsum, at 589 nm, mean index).", "Measured: size of the birefringence 0.009 (gypsum, at 589 nm, gamma minus alpha).", "Measured: size of the birefringence 0.01 (gypsum, at 589 nm)."], "structure": {"cell": {"a": 5.602, "b": 15.268, "c": 6.236, "beta": 116.23}, "sites": [["Ca", "4e", 0, 0.174, 0.25], ["H", "8f", -0.0216, 0.4248, 0.0391], ["H", "8f", 0.2455, 0.4975, 0.5171], ["S", "4e", 0, 0.8303, 0.25], ["O", "8f", 0.1502, 0.2259, 0.6576], ["O", "8f", 0.1842, 0.1157, 0.9531], ["O", "8f", 0.2112, 0.4352, 0.521]], "relaxed_in": "r²SCAN+rVV10", "starting_structure": "a calculated one from the Materials Project"}, "ground_state": {"method": "r²SCAN+rVV10", "program": "dft", "energy_above_hull_meV_per_atom": 19, "magnetic_order": "none"}, "notes_on_the_results": {"notes": ["Light that passes straight through the layers has indices of 1.544 and 1.559, which differ by 0.015.", "The static permittivity is too unsure to count as a result. A vibration at Γ is imaginary, at 92i cm⁻¹, so in r²SCAN+rVV10 the crystal would distort, unless zero-point motion or heat holds it. The ions' response holds only at a minimum. Moving the atoms along the vibration at 92i cm⁻¹ would lower the space group to Cc. From the electrons and the real vibrations alone, the static permittivity would be 5.38 along b, and from 4.90 to 9.22 in the plane of a and c, with a mean of 6.50. That leaves out a polar vibration that came out imaginary or at zero, so a real crystal's value may be far higher for a field along that vibration's dipole.", "The lowest optical vibration's kinetic energy is 64% O and 34% H, and the highest one's 92% H.", "By site, the lowest vibration's kinetic energy is 49% O3, 24% H1 and 13% O2.", "The structure's symmetry forbids piezoelectricity.", "The remaining notes are on the crystal's structure and ground state.", "Another structure of this formula, a measured one (COD 2300258) in space group C2/c too but with its atoms arranged differently, lies 17 meV per atom below the crystal."]}, "run_times": {"this_property": ["r²SCAN+rVV10 finite-difference Γ-point phonons with their ground state (24 atoms, 40 k-points): 3.4 min on 16 vCPUs (Intel Xeon).", "r²SCAN DFPT permittivity and Born charges with their ground state (24 atoms, 40 k-points, further k-points of its own for the field's response): 15 s on 16 vCPUs (AMD EPYC).", "Together these used 58 vCPU-minutes."]}}